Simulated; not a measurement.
{"formula": "TeO2", "space_group": "P2_12_12_1", "property": "surface energy and band edges", "of": {"face": "(0 0 1)", "termination": "O, with Te at 1.07 Å beneath it as cut"}, "method": {"name": "r²SCAN on a slab, with HSE06 for the band edges that are marked so", "program": "dft", "known_error": "In our tests on ten faces, ionisation energies were on average 0.4 eV off in HSE06 and 0.8 in r²SCAN, and up to 1.1 and 1.7 too low (MgO), and seven faces' affinities 0.3 and 0.4 eV off on average, and up to 0.9 and 1.2; the surface energy is untested."}, "notes": ["The cut breaks 9.2 Te–O (1.86 Å) bonds per nm², for the two new faces together.", "The slab is bare and stoichiometric. A learned potential (PET-OMat) chose its cut and starting positions, from which r²SCAN relaxed it, with its middle held. A reconstruction may have been missed.", "The remaining notes are on the crystal's structure and ground state.", "The gap in r²SCAN is typically 20 to 30% too narrow, by our tests.", "With spin–orbit coupling a gap in r²SCAN is usually too narrow, so it needn't be nearer the real one than the gap without."], "caution": "Some of these results are doubtful; see the notes after them.", "structure": {"cell": {"a": 4.433, "b": 4.882, "c": 8.785}, "sites": [["Te", "4a", 0.1184, 0.0321, 0.3975], ["O", "4a", 0.1712, 0.2464, 0.2246], ["O", "4a", 0.2252, 0.3572, 0.5397]], "relaxed_in": "r²SCAN", "starting_structure": "a measured one from the Crystallography Open Database", "slab": {"atoms": 36, "thickness_A": 26.4, "surface_cell": {"a": 4.43, "b": 4.88, "gamma": 90.0}}}, "values": {"surface_energy_J_per_m2": 0.48, "ionisation_energy_eV": 5.7, "electron_affinity_eV": 2.21, "ionisation_energy_hse06_eV": 6.15, "electron_affinity_hse06_eV": 1.9, "gap_at_face_eV": 3.49, "tensile_surface_stress_averaged_over_directions_N_per_m": 1.0, "outer_atoms_move_out_from_slab_middle_A": {"O": -0.93}}, "ground_state": {"method": "r²SCAN", "program": "dft", "energy_above_hull_meV_per_atom": 0, "magnetic_order": "none"}, "notes_on_the_results": {"notes": ["Relaxing moves O atoms by up to 1.7 Å, so the values are of a face that has rearranged, and may no longer end as it was cut.", "The values leave out spin–orbit coupling, which takes the crystal's gap from 3.49 to 3.36 eV, and can move both band edges.", "Another cut of this face gives 0.59 J/m²."]}, "run_times": {"this_property": ["The learned potential PET-OMat, first guess at the structure, which DFT may not use (12 atoms): 8 s on 4 vCPUs (Intel Xeon).", "The learned potential PET-OMat, screening and relaxations of candidate slabs, 3 runs (at most 128 atoms): from 67 s (1 face) to 13 min (14 faces) on 16 vCPUs (AMD EPYC), summing to 16 min.", "r²SCAN relaxation in a fixed cell, 8 runs (cell with vacuum): from 18 s (24 atoms, 16 k-points, 9 steps) to 48 s (60 atoms, 8 k-points, 8 steps) on 16 vCPUs (AMD EPYC), summing to 4.4 min.", "r²SCAN single point, 10 runs: from 8 s (12 atoms, 75 k-points) to 57 s (36 atoms, 10 k-points, cell with vacuum) on 4 vCPUs (AMD EPYC), summing to 3.8 min.", "r²SCAN single point, 5 runs (cell with vacuum): from 19 s (36 atoms, 25 k-points) to 28 s (60 atoms, 15 k-points) on 16 vCPUs (AMD EPYC), summing to 1.9 min.", "r²SCAN single point with band energies, 4 runs (cell with vacuum): from 50 s (36 atoms, 25 k-points, bands at 33 k-points) to 72 s (60 atoms, 15 k-points, bands at 26 k-points) on 16 vCPUs (AMD EPYC), summing to 4.0 min.", "r²SCAN single point with band energies, 2 runs (12 atoms, bands at 1 k-point): 6 s (32 k-points) and 8 s (75 k-points) on 4 vCPUs (AMD EPYC).", "HSE06 single point with band energies (12 atoms, 32 k-points, bands at 4 k-points): 17 s on 16 vCPUs (AMD EPYC 9R45).", "HSE06 single point, 4 runs (cell with vacuum): from 95 s (24 atoms, 9 k-points) to 6.8 min (36 atoms, 6 k-points) on 16 vCPUs (AMD EPYC), summing to 16 min.", "Together these used 12 vCPU-hours.", "These runs were for 4 cuts of its faces together."]}}